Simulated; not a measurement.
{"formula": "LiB5O7(OH)2", "space_group": "P2_1/c", "property": "refractive index and optical absorption", "method": {"name": "r²SCAN by independent particles, moved to HSE06's gap, without excitons, local fields, phonons or spin–orbit coupling", "program": "dft", "known_error": "In our tests on 54 crystals with direct gaps over 1.2 eV, it missed the refractive index measured below the gap by 3% on average, while Abbe numbers were about a quarter too high, and absorption near the edge was often only half the measured."}, "notes": ["The onsets share the error of HSE06's gap. In our tests on 19 crystals other than halides to which it gave over 6 eV, HSE06 missed the measured gap, mostly an edge of absorption, by 0.65 eV on average, and was usually too narrow.", "The remaining notes are on the crystal's structure and ground state.", "The gap in r²SCAN is typically 20 to 30% too narrow, by our tests."], "values": {"refractive_index_at_long_wavelengths": 1.51, "electronic_permittivity": 2.29, "refractive_index_at_589_nm": 1.52, "refractive_index_at_589_nm_by_polarisation": {"at 33° from a": 1.5, "along b": 1.5, "at 31° from c": 1.57}, "birefringence_at_long_wavelengths": 0.072, "birefringence_at_589_nm": 0.074, "abbe_number": 84, "onset_of_direct_absorption_at_1_per_μm_eV": 8.5, "onset_above_band_gap_eV": 0.53, "onset_of_direct_absorption_at_10_per_μm_eV": 9.02, "direct_absorption_at_589_nm_per_μm": 0, "efficiency_of_an_ideal_solar_cell_0.5_μm_thick_by_direct_absorption_percent": 0.0}, "structure": {"cell": {"a": 5.507, "b": 9.065, "c": 13.578, "beta": 91.92}, "sites": [["Li", "4e", 0.0255, 0.0913, 0.1977], ["H", "4e", 0.1598, 0.7403, 0.9225], ["H", "4e", 0.3802, -0.003, 0.0819], ["B", "4e", 0.0153, 0.1674, 0.3991], ["B", "4e", 0.2204, 0.1394, 0.9905], ["B", "4e", 0.265, 0.0379, 0.657], ["B", "4e", 0.3157, 0.1761, 0.8144], ["B", "4e", 0.4015, 0.7011, 0.8192], ["O", "4e", 0.0397, 0.2443, 0.9822], ["O", "4e", 0.149, 0.1948, 0.3192], ["O", "4e", 0.1479, 0.5565, 0.0935], ["O", "4e", 0.1948, 0.0616, 0.7511], ["O", "4e", 0.2003, 0.7328, 0.3553], ["O", "4e", 0.2419, 0.0665, 0.0791], ["O", "4e", 0.3622, 0.1109, 0.9133], ["O", "4e", 0.459, 0.112, 0.6194], ["O", "4e", 0.4565, 0.7237, 0.7242]], "relaxed_in": "r²SCAN", "starting_structure": "a measured one from the Crystallography Open Database"}, "ground_state": {"method": "r²SCAN", "program": "dft", "energy_above_hull_meV_per_atom": 0, "magnetic_order": "none"}, "notes_on_the_results": {"notes": ["Every transition is moved up by 1.18 eV, which makes the least direct gap 7.98 eV, as in HSE06. That is also its band gap, to within 0.02 eV.", "The transition across r²SCAN's least direct gap, at Γ, is forbidden or nearly so: its Kane energy 2|p|²/m is under 0.01 eV. The first transition at that point whose mean Kane energy is 1 eV or more lies 1.14 eV higher.", "Direct absorption that is under 1 per μm, but can still matter in a thick piece, begins at the least direct gap of 7.98 eV.", "Some polarisation reaches 1 per μm at 8.45 eV, and at 8.70 eV all of them do, a spread of 0.25 eV. The first polarisation lies at 40° from a and the last at 35° from c, 87° apart.", "Up to 15 eV, the mean ε₂, smoothed by 0.1 eV, has peaks of 1.5 at 9.2 eV, 2.3 at 10.0 eV and 2.1 at 11.2 eV."]}, "run_times": {"this_property": ["HSE06 single point with band energies (68 atoms, 8 k-points, bands at 5 k-points): 23 s on 32 vCPUs (AMD EPYC).", "r²SCAN single point with independent-particle optics (68 atoms, 30 k-points, 332 bands, k·p interpolation between the k-points): 65 s on 16 vCPUs (AMD EPYC).", "r²SCAN single point with independent-particle optics (68 atoms, 30 k-points, 1 k-point for the optics, 127 empty bands): 33 s on 16 vCPUs (AMD EPYC).", "Together these used 38 vCPU-minutes."]}}